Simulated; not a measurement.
{"formula": "Ba2CuO2F2", "space_group": "I4/mmm", "property": "dielectric response", "method": {"name": "r²SCAN finite displacements for the vibrations and the Born charges, by forces and Berry phases, and HSE06 perturbation theory for the electronic permittivity, at 0 K, in its magnetic order and averaged over that order's domains", "program": "dft", "known_error": "In our tests of this method on magnetic insulators in which HSE06 gave a value, most of them with a U, the electronic permittivity was typically 5% from the measured one (12 crystals, whose mean errors reached 10%), and the static one typically 7% (15, many measured at room temperature, whose mean errors reached 21%)."}, "notes": ["Perturbation theory here doesn't take r²SCAN with spin, so the electronic permittivity is HSE06's, on the same structure.", "The indices and the reflectance, at normal incidence, hold well below the gap and above the vibrations, and the polarisability is by Clausius and Mossotti's relation. A single permittivity is a mean over directions, and the single index and the reflectance follow from the mean electronic permittivity. The principal indices are listed lowest first, and the birefringence is their spread.", "Tensors have x along a and y in the plane of a and b, and a Born tensor is that of the atom at its site's listed position, with a row for each direction of the field.", "The listed frequencies are harmonic, at Γ and transverse, with each degenerate set given once. Stability away from Γ wasn't calculated.", "The remaining notes are on the crystal's structure and ground state.", "r²SCAN can choose the wrong magnetic order, or give one to a crystal that really has none."], "caution": "Some of these results are doubtful; see the notes after them.", "structure": {"cell": {"a": 3.916, "c": 14.592}, "sites": [["Ba", "4e", 0, 0, 0.3716], ["Cu", "2a", 0, 0, 0], ["O", "4c", 0, 0.5, 0], ["F", "4e", 0, 0, 0.1842]], "relaxed_in": "r²SCAN", "starting_structure": "a calculated one from the Open Quantum Materials Database"}, "values": {"static_permittivity": 12.2, "electronic_permittivity": 3.51, "ionic_permittivity": 8.67, "refractive_index": 1.87, "principal_refractive_indices": [1.73, 1.941, 1.941], "birefringence": 0.212, "reflectance_below_the_gap": 0.092, "electronic_polarisability_Å3_per_formula_unit": 12.2, "static_permittivity_tensor": [[12.8, 0, 0], [0, 12.8, 0], [0, 0, 10.9]], "electronic_permittivity_tensor": [[3.77, 0, 0], [0, 3.77, 0], [0, 0, 2.99]], "born_charges_e": [{"site": "Ba", "mean": 2.64, "tensor": [[2.51, 0, 0], [0, 2.51, 0], [0, 0, 2.89]]}, {"site": "Cu", "mean": 1.92, "tensor": [[2.54, 0, 0], [0, 2.54, 0], [0, 0, 0.67]]}, {"site": "O", "mean": -2.16, "tensor": [[-1.97, 0, 0], [0, -3.03, 0], [0, 0, -1.48]]}, {"site": "F", "mean": -1.44, "tensor": [[-1.28, 0, 0], [0, -1.28, 0], [0, 0, -1.74]]}], "infrared_active_frequencies_cm-1": [128, 148, 152, 189, 336, 380, 529], "permittivity_that_each_adds": [2.85, 1.59, 0.26, 2.22, 1.09, 0.15, 0.51], "other_optical_frequencies_cm-1": [84, 154, 171, 232, 237], "highest_polar_longitudinal_frequency_cm-1": 600}, "ground_state": {"method": "r²SCAN", "program": "dft", "energy_above_hull_meV_per_atom": 7, "magnetic_order": "antiferromagnetic"}, "notes_on_the_results": {"notes": ["Of the 8.67 that the ions add to the mean permittivity, 2.85 comes from the vibration at 128 cm⁻¹ (kinetic energy 89% F), 2.22 from that at 189 cm⁻¹ (82% F) and 1.59 from that at 148 cm⁻¹ (54% Cu, 29% Ba and 16% O). The polar vibrations' mean frequency, weighted by what each adds and taken over inverse squares, is 161 cm⁻¹.", "The lowest optical vibration's kinetic energy is 97% Ba, and the highest one's 88% O and 12% Cu.", "Where the gap without exact exchange is narrow or closed, as it is here, HSE06's electronic permittivity can be far off.", "Whether it has a gap depends on its magnetic state, since it is a metal in at least one other that was tried.", "The structure's symmetry forbids piezoelectricity.", "For comparison, the crystal was relaxed again and calculated wholly in PBEsol, with a U of 7 eV on Cu. Its volume there is 1.9% smaller. Its gap on the k-mesh is then 0.76 eV. That gives a mean electronic permittivity of 4.98 and a static one of 15.2, with the lowest vibration at 84 cm⁻¹. That relaxation, and any run in PBEsol with phonons or Berry phases, count in this record's times, but not in its values.", "The remaining notes are on the crystal's structure and ground state.", "Without a U, the gap in r²SCAN of a compound with moments on an open d shell can be several times too narrow."]}, "run_times": {"this_property": ["r²SCAN finite-difference Γ-point phonons with their ground state (14 atoms, 120 k-points, spin-polarised): 98 s on 16 vCPUs (AMD EPYC).", "r²SCAN single point with Berry-phase polarisation, 11 runs (14 atoms, 7×7×7 k-mesh, spin-polarised): 15 to 62 s each on 16 vCPUs, summing to 5.8 min.", "HSE06 single point (14 atoms, 36 k-points, spin-polarised): 20 s on 16 vCPUs (AMD EPYC).", "HSE06 DFPT permittivity and Born charges with their ground state (14 atoms, 36 k-points, further k-points of its own for the field's response, spin-polarised): 2.9 min on 32 vCPUs (AMD EPYC).", "PBEsol+U single point, 6 runs (14 atoms, spin-polarised): from 8 s (24 k-points, light settings) to 23 s (192 k-points) on 4 vCPUs (AMD EPYC), summing to 80 s.", "PBEsol+U search for the lowest filling of the orbitals, 2 runs (14 atoms, 15 k-points, spin-polarised, light settings): 5 to 8 s each on 4 vCPUs (AMD EPYC).", "PBEsol+U relaxation (14 atoms, 120 k-points, spin-polarised, 6 steps): 13 s on 16 vCPUs (AMD EPYC).", "PBEsol+U single point with band energies, 2 runs (14 atoms, 200 k-points, spin-polarised): 14 s (bands at 51 k-points) and 18 s (bands at 129 k-points) on 16 vCPUs (AMD EPYC).", "PBEsol+U DFPT Γ-point phonons, permittivity and Born charges with their ground state (14 atoms, 72 k-points, 7×7×7 k-mesh for the density and further k-points of its own for the field's response, spin-polarised): 92 s on 16 vCPUs (AMD EPYC).", "Together these used 4.3 vCPU-hours."]}}